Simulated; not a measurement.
{"formula": "CaNd2S2F4", "space_group": "I4/mmm", "property": "relaxed structure and formation energy", "method": {"name": "r²SCAN", "program": "our DFT code", "known_error": "On compounds of trivalent lanthanides with 4f in the core in our tests, it missed measured volumes by 1.5% and five formation enthalpies by 0.1 eV per atom on average. Its competing phases and elements may have used any of our builds. Put on one zero, their energies agreed within 0.13 meV per atom in nine of ten, but about one magnetic run in fifty ended in another state."}, "notes": ["A learned potential took the relaxation's first steps, and DFT finished it. No distortion of lower symmetry was looked for, except any that an order of spins or orbitals brings, so the crystal may be unstable against one.", "The hull is built from a list of measured and predicted phases of these elements, in the same method. Most of those were relaxed by a learned potential and then loosely by DFT, which in a few left the potential's cell as it was.", "Our list of phases has no other structure of this formula, so none was compared.", "Nd is calculated as trivalent, with its 4f electrons held in the core, so their moment and levels are left out. Its PAW file is pslibrary's, regenerated with an added f projector that was set by agreement with VASP.", "Holding 4f in the core leaves false steps in formation energy from one lanthanide to the next. The energy above the hull mostly cancels these steps. A frozen 4f shell overstates the lanthanides' contraction. In our r²SCAN tests against measured cells, insulators' volumes were typically 2% too large with Pr or Nd and 1 to 2% too small with Dy to Tm, against 0.5% too large with Y, La or Lu.", "The gap in r²SCAN is usually too narrow, but the 4f levels that are left out, above all Pr's and Tb's, can really lie inside a wide gap, and make the real one narrower still."], "structure": {"cell": {"a": 3.918, "c": 19.333}, "sites": [["Ca", "2a", 0, 0, 0], ["Nd", "4e", 0, 0, 0.3482], ["S", "4e", 0, 0, 0.1967], ["F", "8g", 0, 0.5, 0.0687]], "relaxed_in": "r²SCAN", "before_relaxation": {"source": "a calculated one, made by putting other elements into a structure from the Materials Project or the Crystallography Open Database and relaxing it with the learned potential PET-OMat", "space_group": "I4/mmm", "cell": {"a": 3.932, "c": 19.525}, "sites": [["Ca", "2a", 0, 0, 0], ["Nd", "4e", 0, 0, 0.3474], ["S", "4e", 0, 0, 0.1977], ["F", "8g", 0, 0.5, 0.0695]]}}, "values": {"formation_energy_eV_per_atom": -3.657, "energy_above_hull_meV_per_atom": 0, "band_gap_eV": 2.03, "gap_is_direct": true, "least_direct_gap_eV": 2.03, "density_g_per_cm3": 5.25, "volume_Å3_per_atom": 16.48, "magnetic_order_without_4f_moments": "none", "dimensions_of_bonding": 3, "is_polar": false, "nearest_neighbours_Å": {"Ca–F": 2.37, "Nd–F": 2.53, "Nd–S": 2.9}, "neighbours": {"Ca": "8 F at 2.37 Å [CaF₈ cube]", "Nd": "4 F at 2.53 Å and 5 S (4 at 2.90 and 1 at 2.93 Å)", "S": "5 Nd (4 at 2.90 and 1 at 2.93 Å)", "F": "2 Ca at 2.37 Å and 2 Nd at 2.53 Å"}, "shortest_distances_of_other_pairs_Å": {"Ca–Ca": 3.92, "Nd–Nd": 3.92}, "lowest_mixture_of_other_formulas": [{"formula": "NdSF", "space_group": "P4/nmm", "share_of_atoms": 0.667, "formation_energy_eV_per_atom": -3.364, "structure_is_from": "the Materials Project"}, {"formula": "CaF2", "space_group": "Fm-3m", "share_of_atoms": 0.333, "formation_energy_eV_per_atom": -4.245, "structure_is_from": "the Materials Project"}], "energy_above_that_mixture_meV_per_atom": 0}, "notes_on_the_results": {"notes": ["Through its 8 F, Ca shares edges with 4 Ca and 8 Nd. Through its 5 S and 4 F, Nd shares faces with 4 Nd, edges with 4 Ca and 4 Nd, and corners with 4 Nd.", "The formation energy is relative to fcc Ca, double hcp Nd, orthorhombic S₈ and F₂ molecules.", "No moments survive from a start with parallel spins.", "The band gap is direct, at the zone-boundary point k = (0, 0, 1). Here k is in the reciprocal axes of the conventional cell."]}, "run_times": {"relaxation_and_ground_state": ["The learned potential PET-OMat, first guess at the structure, which DFT may not use (9 atoms): 7 s on 4 vCPUs (AMD EPYC).", "Our DFT code, r²SCAN single point, 2 runs (9 atoms): 5 s (64 k-points, spin-polarised) and 13 s (256 k-points) on 4 vCPUs.", "Our DFT code, r²SCAN relaxation (9 atoms, 64 k-points, 6 steps): 7 s on 4 vCPUs (AMD EPYC).", "Our DFT code, r²SCAN single point with band energies, 4 runs (9 atoms, 64 k-points): from 3 s (bands at 4 k-points) to 5 s (bands at 60 k-points) on 4 vCPUs (AMD EPYC), summing to 14 s.", "Together these used 3.1 vCPU-minutes."]}}